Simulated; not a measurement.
{"material": "amorphous Ta₅₉Nb₄₁ oxide", "family": "amorphous high-κ oxides", "design": {"base": "Ta", "second": "Nb", "second_percent": 41, "third": null, "third_percent": 0, "fourth": null, "fourth_percent": 0, "nitrogen": 0}, "nominal_atomic_percent": {"Nb": 11.71, "O": 71.43, "Ta": 16.86}, "method": "The learned potential PET-MAD-S 1.6 cooled 6 melts of about 98 atoms (starting temperature 4100 to 4300 K) at 89 to 95 K/ps, with its pressure corrected to DFT's, to 45% of their starting temperature, and then to 300 K in a few ps. r²SCAN+rVV10 then relaxed each glass's atoms and volume at 0 K. Springs kept the hot anions from pairing. So fast a quench leaves more disorder than a real glass has, and the composition may really crystallise or unmix. VASP then calculated the cells in r²SCAN+rVV10 at one k-point, without spin. A cell counts as relaxed if no force is over 0.15 eV/Å. A learned potential proposes how the ions follow a strain or a field, and directions in which it slides are pinned. That can leave one cell's modulus a fifth too high. The moduli are Voigt's averages, an upper bound. Neighbours are counted within 1.32 times the cation's usual distance to its three nearest anions, and their means are over the cations. The mean bond length averages each kind of bond's median. The formation energy is from the elements' crystals and molecules, whose runs had their own cutoff and k-meshes, with no correction. The electrons' responses are plain r²SCAN's. The spectrum is of independent electrons on a finer mesh, with the empty bands raised by HSE06's shift. Tauc's line is fitted where α is 30,000 to 200,000 per cm, and no gap is given where it ends well below the cells' lowest transitions. The index is at 633 nm, from ε∞ in a finite field, with that spectrum's dispersion.", "check_against_measurements": {"summary": "Against measurements on dense films and bulk glasses of oxides and oxynitrides, this method's mean error, and its root-mean-square error in a change, were: density 1% low and 5% (45 cases); Young's modulus 18% low and 21% (29 cases); index 1% high and 3% (34 cases); dielectric constant κ 3% low and 37% (76 cases); Tauc gap 13% low and 23% (31 cases, and 1 with no value). Over amorphous materials of all sorts, they were 1% high and 2% for 50 bond lengths, and 1% high and 13% for 53 coordination numbers. No formation energy or thermal conductivity was compared.", "properties": {"density": {"bar": "met", "least_change_taken_as_resolved": "12%"}, "Young's modulus": {"bar": "missed, with an error in a change of 21% (23% among films), against a bar of 11% and 64% for predicting no change", "least_change_taken_as_resolved": "26%"}, "refractive index": {"bar": "missed, with an error in a change of 4.1% among films, against a bar of 3.5% and 19% for predicting no change", "least_change_taken_as_resolved": "7%"}, "dielectric constant κ": {"bar": "missed, with an error in a change of 37% (45% among films), against a bar of 15% and 90% for predicting no change", "least_change_taken_as_resolved": "57%"}, "Tauc gap": {"bar": "missed, with an error in a change of 23%, against a bar of 9% and 39% for predicting no change", "least_change_taken_as_resolved": "26%"}, "mean bond length": {"bar": "missed, with an error in a change of 2.7% among films, against a bar of 2% and 22% for predicting no change", "least_change_taken_as_resolved": "4%"}, "mean coordination number": {"bar": "missed, with an error in a change of 13% (15% among films), against a bar of 10% and 69% for predicting no change", "least_change_taken_as_resolved": "17%"}}}, "density_g_per_cm3": {"mean": 6.004, "standard_error": 0.081, "cells": 6}, "youngs_modulus_gpa": {"mean": 74.779, "standard_error": 1.986, "cells": 6}, "refractive_index": {"mean": 2.114, "standard_error": 0.02, "cells": 4}, "static_dielectric_constant": {"mean": 20.484, "standard_error": 0.961, "cells": 4}, "tauc_gap_ev": {"mean": 4.339, "standard_error": 0.034, "cells": 4}, "mean_coordination": {"mean": 5.524, "standard_error": 0.029, "cells": 6}, "mean_bond_length_angstrom": {"mean": 1.949, "standard_error": 0.004, "cells": 6}, "formation_energy_ev_per_atom": {"mean": -2.943, "standard_error": 0.004, "cells": 6}, "reuss_lower_bound_on_youngs_modulus_gpa": 65.318, "neighbours": {"Nb": {"O": {"number": 5.464, "median_distance_angstrom": 1.947}}, "O": {"Nb": {"number": 0.898, "median_distance_angstrom": 1.947}, "Ta": {"number": 1.312, "median_distance_angstrom": 1.95}}, "Ta": {"O": {"number": 5.566, "median_distance_angstrom": 1.95}}}, "spectrum": {"note": "Near and below the gap it includes the defect states that so fast a quench leaves.", "photon_energy_ev": [3.3, 3.8, 4.3, 4.8, 5.3, 5.8, 6.3, 6.8, 7.3], "epsilon_2": [0.0, 0.0, 0.022, 0.71, 2.65, 4.751, 5.669, 5.605, 5.086]}, "notes_on_the_results": {"remarks": ["HSE06's highest filled and lowest empty levels at Γ, which may be a defect's, lie 4.25, 4.46, 4.31, 4.48 eV apart in the cells. It puts the six levels on each side of the gap 1.06 eV further apart, on average, than r²SCAN does.", "Tauc's line is fitted to the cells' mean r²SCAN spectrum of independent electrons, raised by that much, where α is 30,000 to 200,000 cm⁻¹. α first reaches 10,000 cm⁻¹ at 4.55 eV and 100,000 cm⁻¹ at 4.95 eV.", "The cells' own indices are 2.172, 2.084, 2.089, 2.110, and those cells' mean density is 6.005 g/cm³."]}, "run_times": ["melt and quench on the learned potential PET-MAD-S 1.6, 6 runs (98 atoms): 3,886 to 10,199 s each on 4 vCPUs (AMD EPYC, Intel Xeon).", "r²SCAN+rVV10 relaxation in VASP, 6 runs (98 atoms): 433 to 1,427 s each on 16 vCPUs (AMD EPYC, Intel Xeon).", "r²SCAN response to a field in VASP, 4 runs (98 atoms): 1,511 to 2,374 s each on 16 vCPUs (AMD EPYC, Intel Xeon).", "r²SCAN+rVV10 force constants in VASP, 4 runs (98 atoms): 533 to 854 s each on 16 vCPUs (AMD EPYC, Intel Xeon).", "r²SCAN+rVV10 elastic constants in VASP, 6 runs (98 atoms): 899 to 1,045 s each on 16 vCPUs (AMD EPYC, Intel Xeon).", "HSE06 levels in VASP, 4 runs (98 atoms): 208 to 426 s each on 16 vCPUs (AMD EPYC, Intel Xeon).", "r²SCAN optical spectrum in VASP, 4 runs (98 atoms): 503 to 952 s each on 16 vCPUs (AMD EPYC, Intel Xeon).", "r²SCAN response to a field in VASP (again, by damped steps, as the Born charges had missed their sum rule), 2 runs (98 atoms): 3,010 to 3,708 s each on 16 vCPUs (Intel Xeon)."]}